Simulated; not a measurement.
{"formula": "Ba2Cu2ThSe5", "space_group": "C2/m", "property": "refractive index and optical absorption", "method": {"name": "r²SCAN+rVV10 by independent particles, moved to HSE06's gap, without excitons, local fields, phonons or spin–orbit coupling", "program": "dft", "known_error": "In our tests on 54 crystals with direct gaps over 1.2 eV, it missed the refractive index measured below the gap by 3% on average, while Abbe numbers were about a quarter too high, and absorption near the edge was often only half the measured."}, "notes": ["The onsets share the error of HSE06's gap. In our tests on 80 compounds of Cu or Ag, HSE06 missed the measured gap by 0.35 eV on average, and was usually too narrow.", "Coordinates of k are in the reciprocal axes of the conventional cell.", "The remaining notes are on the crystal's structure and ground state.", "r²SCAN+rVV10 puts Cu's and Ag's filled d levels too high, so such a compound's gap is typically 0.6 to 1.1 eV too narrow, and can close."], "caution": "Some of these results are doubtful; see the notes after them.", "structure": {"cell": {"a": 14.08, "b": 4.255, "c": 9.734, "beta": 115.63}, "sites": [["Ba", "4i", 0.1753, 0, 0.6928], ["Cu", "4i", 0.4482, 0, 0.7084], ["Th", "2a", 0, 0, 0], ["Se", "2d", 0, 0.5, 0.5], ["Se", "4i", 0.149, 0, 0.3165], ["Se", "4i", 0.3807, 0, 0.0652]], "relaxed_in": "r²SCAN+rVV10", "starting_structure": "a calculated one from the Open Quantum Materials Database"}, "values": {"refractive_index_at_long_wavelengths": 2.65, "electronic_permittivity": 7.01, "refractive_index_at_589_nm": 2.87, "refractive_index_at_589_nm_by_polarisation": {"at 5° from a": 2.77, "nearly perpendicular to the ab plane": 2.92, "along b": 2.93}, "birefringence_at_long_wavelengths": 0.122, "birefringence_at_589_nm": 0.162, "abbe_number": null, "onset_of_direct_absorption_at_1_per_μm_eV": 1.57, "onset_above_band_gap_eV": 0.2, "onset_of_direct_absorption_at_10_per_μm_eV": 3.02, "direct_absorption_at_589_nm_per_μm": 2.5, "efficiency_of_an_ideal_solar_cell_0.5_μm_thick_by_direct_absorption_percent": 23.3}, "ground_state": {"method": "r²SCAN+rVV10", "program": "dft", "energy_above_hull_meV_per_atom": 0, "magnetic_order": "none"}, "notes_on_the_results": {"notes": ["Every transition is moved up by 0.48 eV, which makes the least direct gap 1.48 eV, as in HSE06. The band gap in HSE06 is 1.37 eV, and without phonons nothing is absorbed between the two.", "The transition across r²SCAN+rVV10's least direct gap, at the zone-boundary point k = (1, 0, 0), is weak: its Kane energy 2|p|²/m is 0.43 eV, as a mean over polarisations. The first transition at that point whose mean Kane energy is 1 eV or more lies 1.61 eV higher.", "Some polarisation reaches 1 per μm at 1.48 eV, and at 1.97 eV all of them do, a spread of 0.49 eV. The first polarisation lies at 30° from c and the last at 47° from a, 82° apart.", "Up to 8 eV, the mean ε₂, smoothed, has peaks of 0.61 at 2.1 eV, 8.2 at 4.0 eV, 9.0 at 6.2 eV and 7.9 at 7.7 eV.", "Light of 589 nm lies above the direct gap, so the index there is the real part of a complex one, which we haven't tested and which can change fast with the wavelength. The mean index rises by 0.2487 from 656 to 486 nm, for an Abbe number of 7.5, which doesn't count, since the crystal absorbs at or near those wavelengths.", "Sunlight (AM1.5G) offers 34.0 mA/cm² above the band gap of 1.37 eV, of which a film 500 nm thick on a mirror, with no reflection at its front, absorbs 23.8 by direct transitions. With only the radiative loss of a perfect absorber with that gap, a film's efficiency would be 23.3%.", "Spin–orbit coupling, which is left out, narrows the band gap by 0.08 eV, but hardly changes the least direct one."]}, "run_times": {"this_property": ["HSE06 single point with band energies (10 atoms, 54 k-points, bands at 3 k-points): 30 s on 16 vCPUs (AMD EPYC).", "r²SCAN+rVV10 single point with independent-particle optics (10 atoms, 144 k-points, 70 empty bands): 21 min on 4 vCPUs (AMD EPYC).", "r²SCAN+rVV10 single point with independent-particle optics (10 atoms, 144 k-points, 1 k-point for the optics, 38 empty bands): 21 s on 16 vCPUs (AMD EPYC).", "Together these used 99 vCPU-minutes."]}}